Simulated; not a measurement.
{"formula": "Sc6ZrIn", "space_group": "P4/mmm", "property": "orbital make-up of the electronic states", "method": {"name": "r²SCAN, with Löwdin's projections of the states", "program": "our DFT code", "known_error": "In our tests on 61 crystals, our DFT code and VASP agreed within 0.05 eV on a centre and 1 point on a share nine times in ten, but another choice of orbitals often changes a share by 10 to 60% of itself, and typically moves a centre by 0.1 eV, or by 0.3 for an early metal's d and 0.7 for a metal's p."}, "notes": ["Our DFT code projects the states on free atoms' orbitals, made orthogonal by Löwdin's method, and our own script averages over energy, so counts and shares are approximate.", "A shell's centre is the mean energy of the middle 80% of its filled states, over all its element's atoms, and its marks are the means around their 10% and 90% points. Its count includes its share of the bonds, so a formally empty shell has one too.", "Energies are from the Fermi level, and states are counted down to −17 eV. A shell may have gaps between its marks, so its centre is a mean and needn't be a level. Weight in a distant band can pull a mark far out, and the centre too.", "Densities of states are of both spins, and are converged to about 5%, except beside narrow peaks and in dips. Those at the Fermi level are averaged over about 0.1 eV, so beside a steep edge they take in its tail.", "The rest of the states lies in shells that aren't named, such as most elements' outer s, or in no orbital, as between the atoms. Most metals' empty p shells aren't projected on, so their neighbours' counts and shares take in part of that weight.", "The d shell of Sc is wide enough to take in part of the neighbours' states, so its weight in the filled states and at the Fermi level can be too high.", "These states are calculated without spin–orbit coupling, which would split In 5p."], "caution": "The crystal's structure or ground state is in some doubt; see the notes after the results.", "structure": {"cell": {"a": 4.592, "c": 9.037}, "sites": [["Sc", "1a", 0, 0, 0], ["Sc", "1b", 0, 0, 0.5], ["Sc", "4i", 0, 0.5, 0.2498], ["Zr", "1c", 0.5, 0.5, 0], ["In", "1d", 0.5, 0.5, 0.5]], "relaxed_in": "r²SCAN", "starting_structure": "a calculated one from the Alexandria database"}, "values": {"filled_shells": {"Sc 3d": {"electrons_per_atom": 1.8, "centre_eV": -0.97, "lower_mark_eV": -2.4, "upper_mark_eV": -0.2}, "Zr 4d": {"electrons_per_atom": 3.4, "centre_eV": -0.91, "lower_mark_eV": -2.1, "upper_mark_eV": -0.3}, "In 5s": {"electrons_per_atom": 1.3, "centre_eV": -5.77, "lower_mark_eV": -6.7, "upper_mark_eV": -3.1}, "In 5p": {"electrons_per_atom": 2.9, "centre_eV": -1.87, "lower_mark_eV": -3.5, "upper_mark_eV": -0.6}}, "states_at_the_fermi_level_per_eV_per_atom": 0.87, "mean_states_per_eV_per_atom_in_ranges_from_the_fermi_level": {"−1.5 to 0 eV": 1.16, "−0.3 to 0 eV": 0.99, "0 to 0.3 eV": 0.9, "0 to 1.5 eV": 1.35}, "shares_at_the_fermi_level_percent": {"Sc 3d": 71, "Zr 4d": 15, "In 5p": 2, "the rest": 12}, "states_at_the_fermi_level_per_eV_per_atom_of_its_element": {"Sc 3d": 0.82, "Zr 4d": 1.04, "In 5s": 0.008, "In 5p": 0.14}}, "ground_state": {"method": "r²SCAN", "program": "our DFT code", "energy_above_hull_meV_per_atom": 52, "magnetic_order": "antiferromagnetic", "kind_of_order_is_decided_in_this_method": false}, "notes_on_the_results": {"notes": ["Within 1.5 eV of the Fermi level the density of states, per eV and atom and averaged over about 0.1 eV, is highest (1.90) at +1.45 eV. Within 1.5 eV of the Fermi level it is lowest (0.79) at −1.15 eV.", "The remaining notes are on the crystal's structure and ground state.", "The magnetic order is undecided, since the lowest states are too close to rank with confidence. DFT often gives a metal weak moments that the real one lacks, so this one's may not be real."]}, "run_times": {"this_property": ["Our DFT code, r²SCAN single point with density of states (16 atoms, 192 k-points, 784-point k-mesh for the density of states, spin-polarised): 2.3 min on 16 vCPUs (AMD EPYC)."]}}